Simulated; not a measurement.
{"formula": "CuI2Cl", "space_group": "P2_1/m", "property": "spin–orbit splittings at the band edges", "method": {"name": "r²SCAN with spin–orbit coupling", "program": "dft", "known_error": "In our tests on 11 semiconductors with no atom heavier than tellurium, r²SCAN's split-off energies were typically 5% under the measured ones (in Carrier and Wei, arXiv:cond-mat/0403409), while its gaps are usually too narrow, and its spin splittings have had only one test against measurement (Sakano et al., arXiv:1205.3005)."}, "notes": ["The bands, and so the gap, were made self-consistent with spin–orbit coupling, with no atom moved.", "The crystal has an inversion, which with time reversal keeps every level twofold, so no band's spins are split.", "Coordinates of k are in the reciprocal axes of the conventional cell.", "The remaining notes are on the crystal's structure and ground state.", "r²SCAN binds monovalent Cu in halides too weakly against divalent Cu and the metal, by 0.3 to 0.5 eV for each Cu atom in our tests against measurement. So it makes the real CuCl, CuBr and CuI unstable, and halides with less Cu too stable."], "caution": "The crystal's structure or ground state is in some doubt; see the notes after the results.", "structure": {"cell": {"a": 3.99, "b": 12.019, "c": 5.002, "beta": 101.77}, "sites": [["Cu", "2e", 0.0881, 0.25, 0.3723], ["I", "4f", 0.1696, 0.0798, 0.6817], ["Cl", "2e", 0.5349, 0.25, 0.1238]], "relaxed_in": "r²SCAN+rVV10", "starting_structure": "a calculated one from the Alexandria database"}, "values": {"r²SCAN_gap_without_the_coupling_eV": 0.65, "r²SCAN_gap_with_the_coupling_eV": 0.61, "valence_top_at": "zone-boundary point k = (0, 0, 0.5)", "conduction_bottom_at": "zone-boundary point k = (0.5, 0, 0)", "valence_spin_splitting_meV": 0, "valence_spin_splitting_coefficient_α_eV_Å": 0, "conduction_spin_splitting_meV": 0, "conduction_spin_splitting_coefficient_α_eV_Å": 0}, "ground_state": {"method": "r²SCAN+rVV10", "program": "dft", "energy_above_hull_meV_per_atom": 68, "magnetic_order": "none"}, "notes_on_the_results": {"notes": ["Without the coupling, neither edge is a threefold level that lies clear of the other bands, so no split-off energy is given.", "The remaining notes are on the crystal's structure and ground state.", "The crystal's relaxation moved far from the starting structure.", "At its size, the gap in r²SCAN+rVV10 is typically 20 to 40% too narrow, by our tests, and can be under half the real one."]}, "run_times": {"this_property": ["r²SCAN single point, 2 runs (8 atoms): 12 s (40 k-points) and 28 s (160 k-points) on 4 vCPUs (Intel Xeon).", "r²SCAN single point with band energies (8 atoms, 96 k-points, bands at 194 k-points): 8 s on 16 vCPUs (AMD EPYC).", "r²SCAN single point with band energies (8 atoms, 96 k-points, bands at 41 k-points): 40 s on 4 vCPUs (Intel Xeon).", "r²SCAN+SOC single point with band energies (8 atoms, 72 k-points, with a search for the band edges over many further k-points): 18 s on 16 vCPUs (Intel Xeon).", "Together these used 12 vCPU-minutes."]}}